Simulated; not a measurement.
{"formula": "TlCrS2", "space_group": "R3m", "property": "Bader charges", "method": {"name": "r²SCAN, with Bader's analysis of the density", "program": "our DFT code", "known_error": "In our tests on over 100 crystals, our DFT code's and VASP's mean charges of an element differed by 0.01 e in the median, and by about 0.3 e at most, in perchlorates, where our DFT code's match a calculation with all the electrons."}, "notes": ["A Bader charge is not an oxidation state: in a salt it's usually smaller, and in an alloy it also counts how the atoms share the space.", "Our own script averages the atoms' charges, and gives any maximum of the density on a bond between two like atoms of a non-metal or metalloid to those atoms.", "The values leave out spin–orbit coupling.", "The remaining notes are on the crystal's structure and ground state.", "r²SCAN can choose the wrong magnetic order, or give one to a crystal that really has none."], "caution": "The crystal's structure or ground state is in some doubt; see the notes after the results.", "structure": {"cell": {"a": 3.598, "c": 22.183}, "sites": [["Tl", "3a", 0, 0, 0], ["Cr", "3a", 0, 0, 0.167], ["S", "3a", 0, 0, 0.5575], ["S", "3a", 0, 0, 0.7757]], "relaxed_in": "r²SCAN", "starting_structure": "a measured one from the Crystallography Open Database"}, "values": {"mean_charges_e": {"Tl": 0.59, "Cr": 1.41, "S": -1.0}, "mean_basin_volumes_Å3": {"Tl": 26.4, "Cr": 9.9, "S": 23.3}}, "ground_state": {"method": "r²SCAN", "program": "our DFT code", "energy_above_hull_meV_per_atom": 10, "magnetic_order": "ferromagnetic", "kind_of_order_is_decided_in_this_method": false}, "notes_on_the_results": {"notes": ["The remaining notes are on the crystal's structure and ground state.", "The magnetic order is undecided, since the lowest states are too close to rank with confidence.", "The gap depends on the order: in r²SCAN and on the same k-points, another state, with opposed spins and no net moment, has a gap that is 0.21 eV wider.", "Calculated moments can open a gap as narrow as this crystal's in one that is really a metal, as r²SCAN's do in TaSe₂, though a real gap may also be wider."]}, "run_times": {"this_property": ["Our DFT code, r²SCAN single point with Bader charges (4 atoms, 512 k-points, spin-polarised): 25 s on 4 vCPUs (AMD EPYC)."]}}